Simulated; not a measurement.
{"formula": "FrKBr2", "space_group": "R-3m", "property": "spin–orbit splittings at the band edges", "method": {"name": "r²SCAN with spin–orbit coupling", "program": "dft", "known_error": "In our tests on 11 semiconductors with no atom heavier than tellurium, r²SCAN's split-off energies were typically 5% under the measured ones (in Carrier and Wei, arXiv:cond-mat/0403409), while its gaps are usually too narrow, and its spin splittings have had only one test against measurement (Sakano et al., arXiv:1205.3005)."}, "notes": ["The bands, and so the gap, were made self-consistent with spin–orbit coupling, with no atom moved.", "The crystal has an inversion, which with time reversal keeps every level twofold, so no band's spins are split.", "The remaining notes are on the crystal's structure and ground state.", "Nearly all the compounds of Fr from which the hull is built are copies of like elements' compounds, so a missing competing phase is likelier than usual.", "The gap of a halide in r²SCAN+rVV10 is typically 25 to 35% too narrow, by our tests.", "With spin–orbit coupling a gap in r²SCAN+rVV10 is usually too narrow, so it needn't be nearer the real one than the gap without."], "structure": {"cell": {"a": 4.845, "c": 24.674}, "sites": [["Fr", "3a", 0, 0, 0], ["K", "3b", 0, 0, 0.5], ["Br", "6c", 0, 0, 0.2386]], "relaxed_in": "r²SCAN+rVV10", "starting_structure": "a guess, made by putting other elements into another crystal's structure, with its cell estimated from like compounds, by learned potentials and a fit to DFT's volumes"}, "values": {"r²SCAN_gap_without_the_coupling_eV": 4.62, "r²SCAN_gap_with_the_coupling_eV": 4.44, "valence_top_at": "Γ", "conduction_bottom_at": "Γ", "valence_spin_splitting_meV": 0, "valence_spin_splitting_coefficient_α_eV_Å": 0, "conduction_spin_splitting_meV": 0, "conduction_spin_splitting_coefficient_α_eV_Å": 0}, "ground_state": {"method": "r²SCAN+rVV10", "program": "dft", "energy_above_hull_meV_per_atom": 40, "magnetic_order": "none"}, "notes_on_the_results": {"notes": ["Without the coupling, the valence edge at Γ has three levels within 55 meV. With it, the second pair of levels there lies 60 meV lower than the first, and the third 433 meV lower. The closest fit to one threefold level has a split-off energy of 401 meV. That doesn't count as a value, since without the coupling another level lies 358 meV lower, and the coupling here may be strong enough to mingle the two.", "Without the coupling, the conduction edge isn't a threefold level that lies clear of the other bands, so it gets no split-off energy."]}, "run_times": {"this_property": ["r²SCAN single point, 2 runs (4 atoms): 5 s (64 k-points) and 7 s (256 k-points) on 4 vCPUs (Intel Xeon).", "r²SCAN single point with band energies, 2 runs (4 atoms, 64 k-points): 5 s (bands at 3 k-points) and 11 s (bands at 48 k-points) on 4 vCPUs (Intel Xeon).", "r²SCAN+SOC single point with band energies (4 atoms, 64 k-points, with a search for the band edges over many further k-points): 26 s on 16 vCPUs (Intel Xeon).", "Together these used 8.8 vCPU-minutes."]}}